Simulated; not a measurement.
{"formula": "C3H13CaO11P", "space_group": "P2_1", "property": "electric field gradients and quadrupole couplings", "method": {"name": "r²SCAN+rVV10", "program": "dft", "known_error": "In our tests on 74 crystals, 83 quadrupole couplings of various elements lay typically 10% from the measured ones, and within 25% four times in five, though small ones can be far off."}, "notes": ["The gradients are for atoms at rest. Vzz is the tensor's principal value of largest size. A coupling is the size of eQVzz/h, for the isotope's tabulated quadrupole moment Q (Stone, IAEA, INDC(NDS)-0833, 2021). A site's number counts its element's sites in the structure's order.", "Our tests had no ²H. Where water or a CH₃, NH₃ or NH₄ group turns, a measured coupling is an average, and can be far smaller.", "The remaining notes are on the crystal's structure and ground state.", "The gap in r²SCAN+rVV10 is typically 20 to 30% too narrow, by our tests."], "caution": "Some of these results are doubtful; see the notes after them.", "structure": {"cell": {"a": 5.695, "b": 7.644, "c": 12.307, "beta": 103.21}, "sites": [["Ca", "2a", 0.2468, 0.0012, 0.2205], ["H", "2a", 0.0641, 0.8261, 0.8083], ["H", "2a", 0.0606, 0.8107, 0.397], ["H", "2a", 0.0536, 0.803, 0.0003], ["H", "2a", 0.1488, 0.4184, 0.6755], ["H", "2a", 0.1403, 0.4389, 0.9937], ["H", "2a", 0.1004, 0.1892, 0.4208], ["H", "2a", 0.1323, 0.1551, 0.7335], ["H", "2a", 0.2371, 0.6759, 0.8581], ["H", "2a", 0.251, 0.5082, 0.3911], ["H", "2a", 0.4275, 0.2624, 0.0801], ["H", "2a", 0.4265, 0.0221, 0.5848], ["H", "2a", 0.4648, 0.2879, 0.5262], ["H", "2a", 0.4681, 0.081, 0.0258], ["C", "2a", 0.3307, 0.6795, 0.585], ["C", "2a", 0.4146, 0.4433, 0.3796], ["C", "2a", 0.4421, 0.2658, 0.4362], ["P", "2a", 0.4939, 0.0597, 0.8058], ["O", "2a", 0.0018, 0.8818, 0.0521], ["O", "2a", 0.016, 0.3371, 0.6817], ["O", "2a", 0.0673, 0.7138, 0.8457], ["O", "2a", 0.131, 0.7395, 0.5323], ["O", "2a", 0.2108, 0.0403, 0.7614], ["O", "2a", 0.2456, 0.1546, 0.3929], ["O", "2a", 0.3599, 0.5585, 0.6558], ["O", "2a", 0.394, 0.4157, 0.2626], ["O", "2a", 0.4319, 0.7394, 0.2188], ["O", "2a", 0.434, 0.4907, 0.0764], ["O", "2a", 0.4557, 0.1373, 0.0968]], "relaxed_in": "r²SCAN+rVV10", "starting_structure": "a measured one from the Crystallography Open Database"}, "values": {"sites": {"Ca": {"Vzz_1e21_V_per_m2": 1.26, "asymmetry": 0.48, "isotope": "43Ca", "quadrupole_coupling_size_MHz": 1.24, "highest_NQR_line_MHz": 0.26}, "H1": {"Vzz_1e21_V_per_m2": 3.85, "asymmetry": 0.1, "isotope": "2H", "quadrupole_coupling_size_MHz": 0.266, "highest_NQR_line_MHz": 0.206}, "H2": {"Vzz_1e21_V_per_m2": 3.11, "asymmetry": 0.11, "isotope": "2H", "quadrupole_coupling_size_MHz": 0.215, "highest_NQR_line_MHz": 0.167}, "H3": {"Vzz_1e21_V_per_m2": 3.94, "asymmetry": 0.12, "isotope": "2H", "quadrupole_coupling_size_MHz": 0.272, "highest_NQR_line_MHz": 0.212}, "H4": {"Vzz_1e21_V_per_m2": 2.88, "asymmetry": 0.12, "isotope": "2H", "quadrupole_coupling_size_MHz": 0.199, "highest_NQR_line_MHz": 0.155}, "H5": {"Vzz_1e21_V_per_m2": 3.55, "asymmetry": 0.14, "isotope": "2H", "quadrupole_coupling_size_MHz": 0.245, "highest_NQR_line_MHz": 0.193}, "H6": {"Vzz_1e21_V_per_m2": 2.59, "asymmetry": 0.21, "isotope": "2H", "quadrupole_coupling_size_MHz": 0.179, "highest_NQR_line_MHz": 0.143}, "H7": {"Vzz_1e21_V_per_m2": 2.45, "asymmetry": 0.15, "isotope": "2H", "quadrupole_coupling_size_MHz": 0.169, "highest_NQR_line_MHz": 0.133}, "H8": {"Vzz_1e21_V_per_m2": 3.15, "asymmetry": 0.15, "isotope": "2H", "quadrupole_coupling_size_MHz": 0.218, "highest_NQR_line_MHz": 0.171}, "H9": {"Vzz_1e21_V_per_m2": 2.65, "asymmetry": 0.07, "isotope": "2H", "quadrupole_coupling_size_MHz": 0.183, "highest_NQR_line_MHz": 0.141}, "H10": {"Vzz_1e21_V_per_m2": 3.3, "asymmetry": 0.11, "isotope": "2H", "quadrupole_coupling_size_MHz": 0.228, "highest_NQR_line_MHz": 0.177}, "H11": {"Vzz_1e21_V_per_m2": 2.63, "asymmetry": 0.08, "isotope": "2H", "quadrupole_coupling_size_MHz": 0.182, "highest_NQR_line_MHz": 0.14}, "H12": {"Vzz_1e21_V_per_m2": 2.56, "asymmetry": 0.06, "isotope": "2H", "quadrupole_coupling_size_MHz": 0.177, "highest_NQR_line_MHz": 0.135}, "H13": {"Vzz_1e21_V_per_m2": 2.99, "asymmetry": 0.13, "isotope": "2H", "quadrupole_coupling_size_MHz": 0.206, "highest_NQR_line_MHz": 0.161}, "C1": {"Vzz_1e21_V_per_m2": 3.97, "asymmetry": 0.36}, "C2": {"Vzz_1e21_V_per_m2": 4.41, "asymmetry": 0.21}, "C3": {"Vzz_1e21_V_per_m2": 3.26, "asymmetry": 0.15}, "P": {"Vzz_1e21_V_per_m2": -5.12, "asymmetry": 0.65}, "O1": {"Vzz_1e21_V_per_m2": -14.4, "asymmetry": 0.76, "Vzz_axis": "at 89° to the line to its nearest atom, an H", "isotope": "17O", "quadrupole_coupling_size_MHz": 8.93, "highest_NQR_line_MHz": 2.46}, "O2": {"Vzz_1e21_V_per_m2": -11.2, "asymmetry": 0.87, "Vzz_axis": "at 88° to the line to its nearest atom, an H", "isotope": "17O", "quadrupole_coupling_size_MHz": 6.92, "highest_NQR_line_MHz": 1.87}, "O3": {"Vzz_1e21_V_per_m2": -13.0, "asymmetry": 0.85, "Vzz_axis": "at 89° to the line to its nearest atom, an H", "isotope": "17O", "quadrupole_coupling_size_MHz": 8.02, "highest_NQR_line_MHz": 2.18}, "O4": {"Vzz_1e21_V_per_m2": -11.5, "asymmetry": 0.73, "Vzz_axis": "at 89° to its shortest bond (to C)", "isotope": "17O", "quadrupole_coupling_size_MHz": 7.11, "highest_NQR_line_MHz": 1.97}, "O5": {"Vzz_1e21_V_per_m2": 11.2, "asymmetry": 0.83, "Vzz_axis": "at 36° to the line to its nearest atom, an H", "isotope": "17O", "quadrupole_coupling_size_MHz": 6.92, "highest_NQR_line_MHz": 1.88}, "O6": {"Vzz_1e21_V_per_m2": 15.8, "asymmetry": 0.94, "Vzz_axis": "at 51° to the line to its nearest atom, an H", "isotope": "17O", "quadrupole_coupling_size_MHz": 9.77, "highest_NQR_line_MHz": 2.61}, "O7": {"Vzz_1e21_V_per_m2": -12.2, "asymmetry": 0.57, "Vzz_axis": "at 89° to its shortest bond (to C)", "isotope": "17O", "quadrupole_coupling_size_MHz": 7.57, "highest_NQR_line_MHz": 2.15}, "O8": {"Vzz_1e21_V_per_m2": 15.7, "asymmetry": 0.71, "Vzz_axis": "at 20° to its shortest bond (to C)", "isotope": "17O", "quadrupole_coupling_size_MHz": 9.72, "highest_NQR_line_MHz": 2.69}, "O9": {"Vzz_1e21_V_per_m2": 7.85, "asymmetry": 0.22, "Vzz_axis": "towards a neighbouring P", "isotope": "17O", "quadrupole_coupling_size_MHz": 4.86, "highest_NQR_line_MHz": 1.45}, "O10": {"Vzz_1e21_V_per_m2": 8.1, "asymmetry": 0.2, "Vzz_axis": "towards a neighbouring P", "isotope": "17O", "quadrupole_coupling_size_MHz": 5.02, "highest_NQR_line_MHz": 1.49}, "O11": {"Vzz_1e21_V_per_m2": -11.5, "asymmetry": 0.91, "Vzz_axis": "at 89° to the line to its nearest atom, an H", "isotope": "17O", "quadrupole_coupling_size_MHz": 7.1, "highest_NQR_line_MHz": 1.91}}}, "ground_state": {"method": "r²SCAN+rVV10", "program": "dft", "energy_above_hull_meV_per_atom": 74, "magnetic_order": "none"}, "notes_on_the_results": {"notes": ["By Löwdin's projections, O1's p orbital along the axis of Vzz holds 1.95 electrons, and the two across it 1.56 each on average; O6's p orbital along the axis of Vzz holds 1.34 electrons, and the two across it 1.79 each on average; O8's p orbital along the axis of Vzz holds 1.35 electrons, and the two across it 1.79 each on average. These counts move charge from anions to cations, so they compare only between sites with like neighbours, and to about 0.03 electron. In our tests such counts followed large changes of a gradient, but not always those of about 10%.", "Where the asymmetry is near 1, Vzz's sign and axis say little."]}, "run_times": {"this_property": ["r²SCAN+rVV10 single point with electric field gradients (58 atoms, 72 k-points): 27 s on 16 vCPUs (AMD EPYC).", "r²SCAN+rVV10 single point (58 atoms, 72 k-points): 41 s on 16 vCPUs (AMD EPYC).", "Together these used 18 vCPU-minutes."]}}